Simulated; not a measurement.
{"formula": "Ba6MgIn", "space_group": "I4/mmm", "property": "electric field gradients and quadrupole couplings", "method": {"name": "r²SCAN", "program": "dft", "known_error": "These runs use the DFT code's usual PAW data, as the ground state did."}, "notes": ["The gradients are for atoms at rest. Vzz is the tensor's principal value of largest size. A coupling is the size of eQVzz/h, for the isotope's tabulated quadrupole moment Q (Stone, IAEA, INDC(NDS)-0833, 2021). A site's number counts its element's sites in the structure's order.", "Spin–orbit coupling is left out, which can move the gradients at and beside In. In our tests it moved some heavy elements' by next to nothing, and Bi's in Bi₂Se₃ by over half.", "The gradients are those of the magnetic state, whose order, uneven filling of the orbitals or slight distortion can give a site a gradient or an asymmetry that the structure's symmetry forbids. Where it makes a site's atoms differ, the largest is given. An NQR line leaves out the hyperfine field of that order, which would split it."], "caution": "Some of these results are doubtful; see the notes after them.", "structure": {"cell": {"a": 6.052, "c": 23.531}, "sites": [["Ba", "4e", 0, 0, 0.2497], ["Ba", "8g", 0, 0.5, 0.0906], ["Mg", "2a", 0, 0, 0], ["In", "2b", 0, 0, 0.5]], "relaxed_in": "r²SCAN", "starting_structure": "a calculated one from the Alexandria database"}, "values": {"sites": {"Ba1": {"Vzz_1e21_V_per_m2": -4.17, "asymmetry": 0.0, "isotope": "137Ba", "quadrupole_coupling_size_MHz": 23.8, "highest_NQR_line_MHz": 11.9}, "Ba2": {"Vzz_1e21_V_per_m2": 3.3, "asymmetry": 0.59, "isotope": "137Ba", "quadrupole_coupling_size_MHz": 18.9, "highest_NQR_line_MHz": 9.96}, "Mg": {"Vzz_1e21_V_per_m2": -0.65, "asymmetry": 0.0, "isotope": "25Mg", "quadrupole_coupling_size_MHz": 3.15, "highest_NQR_line_MHz": 0.944}, "In": {"Vzz_1e21_V_per_m2": -0.71, "asymmetry": 0.0, "Vzz_axis": "along c", "isotope": "115In", "quadrupole_coupling_size_MHz": 13.2, "highest_NQR_line_MHz": 2.2}}}, "ground_state": {"method": "r²SCAN", "program": "dft", "energy_above_hull_meV_per_atom": null, "magnetic_order": "antiferromagnetic"}, "notes_on_the_results": {"notes": ["At Ba1, Ba2 and Mg, a coarser mesh of k-points may change the gradient by up to a quarter, or by 0.04 × 10²¹ V/m² where it is small.", "The remaining notes are on the crystal's structure and ground state.", "DFT often gives a metal weak moments that the real one lacks, so this one's may not be real.", "We don't give the energy above the hull, which is in doubt."]}, "run_times": {"this_property": ["r²SCAN single point with electric field gradients (16 atoms, 256 k-points, spin-polarised): 2.0 min on 16 vCPUs (Intel Xeon).", "r²SCAN single point with electric field gradients on a coarser k-mesh as a check (16 atoms, 128 k-points, spin-polarised): 2.3 min on 4 vCPUs (Intel Xeon).", "Together these used 42 vCPU-minutes."]}}